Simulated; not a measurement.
{"formula": "PbO", "space_group": "Pbcm", "property": "dielectric response", "method": {"name": "r²SCAN perturbation theory for the field, and r²SCAN+rVV10 finite displacements for the vibrations, at 0 K", "program": "dft", "known_error": "In our tests of r²SCAN on salts of Pb or Bi, without spin–orbit coupling, the static permittivity was typically 17% from the measured one and up to 68% (12 crystals), and no electronic permittivity under 10 was compared with a measurement."}, "notes": ["The indices and the reflectance, at normal incidence, hold well below the gap and above the vibrations, and the polarisability is by Clausius and Mossotti's relation. A single permittivity is a mean over directions, and the single index and the reflectance follow from the mean electronic permittivity. The principal indices are listed lowest first, and the birefringence is their spread.", "Tensors have x along a and y in the plane of a and b, and a Born tensor is that of the atom at its site's listed position, with a row for each direction of the field.", "The listed frequencies are harmonic, at Γ and transverse, with each degenerate set given once. Stability away from Γ wasn't calculated.", "The remaining notes are on the crystal's structure and ground state.", "The gap in r²SCAN+rVV10 is typically 20 to 30% too narrow, by our tests.", "With spin–orbit coupling a gap in r²SCAN+rVV10 is usually too narrow, so it needn't be nearer the real one than the gap without."], "structure": {"cell": {"a": 5.93, "b": 5.508, "c": 4.706}, "sites": [["Pb", "4d", 0.2298, 0.0109, 0.25], ["O", "4d", 0.133, 0.407, 0.25]], "relaxed_in": "r²SCAN+rVV10", "starting_structure": "a measured one from the Crystallography Open Database"}, "values": {"static_permittivity": 75.1, "electronic_permittivity": 6.21, "ionic_permittivity": 68.9, "refractive_index": 2.49, "principal_refractive_indices": [2.414, 2.474, 2.587], "birefringence": 0.173, "reflectance_below_the_gap": 0.183, "electronic_polarisability_Å3_per_formula_unit": 5.82, "static_permittivity_tensor": [[8.7, 0, 0], [0, 15.0, 0], [0, 0, 202]], "electronic_permittivity_tensor": [[5.83, 0, 0], [0, 6.12, 0], [0, 0, 6.69]], "born_charges_e": [{"site": "Pb", "mean": 2.92, "tensor": [[2.45, -0.23, 0], [0.15, 2.82, 0], [0, 0, 3.5]]}, {"site": "O", "mean": -2.92, "tensor": [[-2.45, 0.52, 0], [1.01, -2.82, 0], [0, 0, -3.5]]}], "infrared_active_frequencies_cm-1": [60, 74, 129, 292, 359, 363, 443], "permittivity_that_each_adds": [0.41, 64.9, 0.0, 1.7, 0.85, 0.12, 0.84], "other_optical_frequencies_cm-1": [57, 67, 72, 89, 90, 104, 147, 233, 296, 300, 329, 363, 401, 431], "highest_polar_longitudinal_frequency_cm-1": 534}, "measured": ["The measured refractive index is 2.61, the mean of three principal indices, in visible light (quoted on the web site webmineral.com).", "An index that is measured with visible or near-infrared light lies above its long-wavelength limit, and the more so the nearer the light is to the gap.", "Measured: refractive index 2.61 (massicot, at 589 nm).", "Measured: size of the birefringence 0.2 (massicot).", "Measured: static permittivity 25.9 (β-PbO massicot, orthorhombic)."], "ground_state": {"method": "r²SCAN+rVV10", "program": "dft", "energy_above_hull_meV_per_atom": 0, "magnetic_order": "none"}, "notes_on_the_results": {"notes": ["Light that passes straight through the layers has indices of 2.474 and 2.587, which differ by 0.114.", "Of the 68.9 that the ions add to the mean permittivity, 64.9 comes from the vibration at 74 cm⁻¹ (kinetic energy 93% O). The lowest vibration that adds 0.1 or more is at 60 cm⁻¹ (91% Pb), and adds 0.41. The polar vibrations' mean frequency, weighted by what each adds and taken over inverse squares, is 75 cm⁻¹.", "The lowest optical vibration's kinetic energy is 100% Pb, and the highest one's 94% O.", "The structure's symmetry forbids piezoelectricity."]}, "run_times": {"this_property": ["r²SCAN+rVV10 finite-difference Γ-point phonons with their ground state (8 atoms, 96 k-points): 1.9 min on 16 vCPUs (AMD EPYC).", "r²SCAN DFPT permittivity and Born charges with their ground state (8 atoms, 96 k-points, 8×8×8 k-mesh for the field's response in a reduced basis): 51 s on 16 vCPUs (AMD EPYC).", "Together these used 44 vCPU-minutes."]}}